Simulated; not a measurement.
{"guest": "H", "face": "NiSi₂(111)", "about": "H on the face and between the atoms under it. That bears on whether it gathers at the face of a growing film of NiSi2, or is buried in it. The face was cut from the crystal with a = 5.44 Å, with Si outermost.", "coverage": "1 H atom in the cell, or 2.0 on each nm²", "method": "Plane-wave PAW DFT in VASP 6.6.1, with its usual datasets at 450 eV. rev-vdW-DF2 made the structures, from the proposals of the learned potential PET-MAD. RPBE, BEEF-vdW and r²SCAN+rVV10 are single points on those, with all lengths scaled to each one's own lattice. The face is an ideal one, in a small cell with no other defect, and energies are electronic unless they say otherwise. The slab is Ni16Si32, 10.9 Å thick with its lowest 16 atoms held, in a cell of 0.51 nm² by 24.5 Å. Its k-mesh is 3×3 for structures and 5×5 for energies, which are extrapolated from a Gaussian smearing of 0.2 eV, and have a dipole correction. The slab's runs have no spin, and each state was tested for a magnet from one start in rev-vdW-DF2. Against rev-vdW-DF2's, lengths are +0.8% in RPBE, +0.3% in BEEF-vdW, -1.0% in r²SCAN+rVV10. A depth is measured from the surface that a ball of radius 4 Å traces as it rolls over the film's nuclei. An atom is on the face where that is negative, shallow down to 2.58 Å, and deep from there to 5.16 Å.", "search": "PET-MAD relaxed 177 starts of the atom, on the face and under it, and found 15 minima that leave the other atoms on their sites. DFT relaxed the lowest few of each zone, and also started in up to three shallow holes where PET-MAD has no minimum. A zone's state is the lowest that ended there. Any structure in which whole planes of the film had slid was set aside, even if lower, since these values are for the unfaulted film. PET-MAD then tried 44 bands between near minima, and 48 pushes of the atom. A top is the highest saddle that DFT converged on the lowest route that was found between two states, and was followed down on both sides. A route may begin at any site on the face whose depth is less than −0.8 Å, since moves along the face are taken to be easier. A lower state or route may exist, and a hop this near the face needn't have the bulk's barrier.", "known_errors": ["Our check against measurements, mostly quoted ones, had only lone atoms in pure metals, with no halogen and only two on a lattice site. It added the interstitials' zero-point energies. For the deepest H's energy against the enthalpy of solution in the bulk, in 14 cases (H), rev-vdW-DF2 was off by a mean 0.11 eV (24% of their mean size), and by 21% in the changes between them, which met our mark. The first figure is 42% in RPBE, 52% in BEEF-vdW and 23% in r²SCAN+rVV10. For the face's state against the deepest, beside the enthalpy of segregation, in 15 cases (C, S, Si and H), rev-vdW-DF2 was off by a mean 0.29 eV (23% of their mean size), and by 56% in the changes between them, which missed our mark. The first figure is 25% in RPBE, 25% in BEEF-vdW and 30% in r²SCAN+rVV10. Those on a lattice site were off by 0.70 eV (50%) and 0.75 eV (79%), against measurements that we had marked beforehand as weak.", "For the barriers against measured ones, most of which are of diffusion in the bulk and were set beside the inner hop's, in 15 cases (C, H, N and O), rev-vdW-DF2 was off by a mean 0.24 eV (18% of their mean size), and by 34% in the changes between them, which missed our mark. The first figure is 17% in RPBE, 19% in BEEF-vdW and 19% in r²SCAN+rVV10.", "In random samples, the differences between a case's states and tops moved by a mean 0.01 eV (1% of their mean size) and at most 0.10 eV, in 174 cases, with two more k-points each way in rev-vdW-DF2. Lone atoms' formation energies then moved by a mean 0.01 eV (1% of their mean size) and at most 0.14 eV, in 171 cases. The Bader charges' grid wasn't tested.", "Our DFT code, a second code with its own datasets, differed on the energies between states and tops by a mean 0.02 eV (1% of their mean size) and at most 0.14 eV, in 122 cases, and in r²SCAN+rVV10 by a mean 0.02 eV (1% of their mean size) and at most 0.15 eV, in 122 cases. It didn't repeat the formation energies.", "On lattice sites, a larger slab moved those differences in rev-vdW-DF2 by a mean 0.11 eV (13% of their mean size) and at most 0.53 eV, in 18 cases, and the formation energies by a mean 0.09 eV (5% of their mean size) and at most 0.59 eV, in 20 cases.", "Between the atoms, a larger slab moved those differences in rev-vdW-DF2 by a mean 0.08 eV (4% of their mean size) and at most 0.37 eV, in 9 cases, and the formation energies by a mean 0.05 eV (4% of their mean size) and at most 0.20 eV, in 9 cases.", "With three times the starts, on the same potential, 1 of 119 states and 1 of 15 tops were new or over 0.05 eV lower."], "states": {"on the face": {"formation_energy_eV": {"from": "½ H2, in the gas", "rev-vdW-DF2": -0.3, "RPBE": -0.22, "BEEF-vdW": -0.26, "r²SCAN+rVV10": -0.43, "range": "0.21 eV, 69% of their mean size", "signs": "agree"}, "in_rev-vdW-DF2": {"depth_Å": -1.51, "height_over_the_clean_face's_outermost_atoms_Å": 1.52, "nearest_neighbours_Å": {"Si": [1.51]}, "bader_charge_e": -0.57, "largest_move_of_a_film_atom_Å": 0.04, "strain_energy_of_the_film_without_its_guests_on_the_structures_mesh_eV": 0.04, "wavenumbers_cm-1": "518 531 2029", "it_and_its_neighbours_Å": "H 0.00 0.00 1.52; Si 0.00 0.00 0.01"}}, "shallow": {"formation_energy_eV": {"from": "½ H2, in the gas", "rev-vdW-DF2": 1.1, "RPBE": 1.2, "BEEF-vdW": 1.2, "r²SCAN+rVV10": 1.29, "range": "0.19 eV, 16% of their mean size", "signs": "agree"}, "energy_over_that_on_the_face_eV": {"rev-vdW-DF2": 1.4, "RPBE": 1.42, "BEEF-vdW": 1.46, "r²SCAN+rVV10": 1.72, "range": "0.32 eV, 21% of their mean size", "signs": "agree"}, "in_rev-vdW-DF2": {"depth_Å": 1.49, "height_over_the_clean_face's_outermost_atoms_Å": -2.01, "nearest_neighbours_Å": {"Si": [1.6]}, "bader_charge_e": -0.57, "largest_move_of_a_film_atom_Å": 0.41, "strain_energy_of_the_film_without_its_guests_on_the_structures_mesh_eV": 0.41, "wavenumbers_cm-1": "905 907 1517", "it_and_its_neighbours_Å": "H 0.00 0.00 -2.01; Si 0.00 0.00 -0.42"}}, "deep": {"formation_energy_eV": {"from": "½ H2, in the gas", "rev-vdW-DF2": 1.52, "RPBE": 1.66, "BEEF-vdW": 1.65, "r²SCAN+rVV10": 1.76, "range": "0.24 eV, 15% of their mean size", "signs": "agree"}, "energy_over_that_on_the_face_eV": {"rev-vdW-DF2": 1.81, "RPBE": 1.88, "BEEF-vdW": 1.91, "r²SCAN+rVV10": 2.19, "range": "0.38 eV, 20% of their mean size", "signs": "agree"}, "in_rev-vdW-DF2": {"depth_Å": 4.48, "height_over_the_clean_face's_outermost_atoms_Å": -5.12, "nearest_neighbours_Å": {"Si": [1.76]}, "bader_charge_e": -0.5, "largest_move_of_a_film_atom_Å": 0.33, "strain_energy_of_the_film_without_its_guests_on_the_structures_mesh_eV": 0.34, "wavenumbers_cm-1": "856 859 925", "it_and_its_neighbours_Å": "H 0.00 0.00 -5.12; Si 0.00 0.00 -3.37"}}}, "barriers": {"rates": "By transition-state theory for one atom, at kT/h over the highest in free energy of the top and the two states, with no tunnelling or count of equivalent paths. Only that atom vibrates, harmonically and as in rev-vdW-DF2, with modes under 50 cm⁻¹ raised to that. At a top it has the two modes across its own motion.", "°C": [200, 300, 400], "from the face to the shallow state": {"route": "PET-MAD's route has 1 saddle.", "inward": {"barrier_eV": {"rev-vdW-DF2": 1.68, "RPBE": 1.72, "BEEF-vdW": 1.78, "r²SCAN+rVV10": 2.0, "range": "0.32 eV, 18% of their mean size"}, "rev-vdW-DF2_zero_point_change_to_the_top_eV": -0.06, "rev-vdW-DF2_prefactor_at_300_°C_per_s": "7.9e+12", "log10_rate_constant_per_s": {"rev-vdW-DF2": [-4.4, -1.4, 0.8], "RPBE": [-4.8, -1.7, 0.5], "BEEF-vdW": [-5.4, -2.2, 0.1], "r²SCAN+rVV10": [-7.8, -4.2, -1.6], "range": [3.4, 2.8, 2.4]}}, "outward": {"barrier_eV": {"rev-vdW-DF2": 0.28, "RPBE": 0.3, "BEEF-vdW": 0.32, "r²SCAN+rVV10": 0.28, "range": "0.04 eV, 14% of their mean size"}, "rev-vdW-DF2_zero_point_change_to_the_top_eV": -0.08, "rev-vdW-DF2_prefactor_at_300_°C_per_s": "1.2e+13", "log10_rate_constant_per_s": {"rev-vdW-DF2": [10.8, 11.3, 11.6], "RPBE": [10.7, 11.1, 11.5], "BEEF-vdW": [10.4, 10.9, 11.3], "r²SCAN+rVV10": [10.8, 11.2, 11.6], "range": [0.4, 0.4, 0.3]}}, "top_in_rev-vdW-DF2": {"depth_Å": 1.2, "height_over_the_clean_face's_outermost_atoms_Å": -1.59, "nearest_neighbours_Å": {"Si": [1.64], "Ni": [1.92]}, "bader_charge_e": -0.5, "largest_move_of_a_film_atom_Å": 0.13, "strain_energy_of_the_film_without_its_guests_on_the_structures_mesh_eV": 0.14, "wavenumbers_cm-1": "706 1396", "it_and_its_neighbours_Å": "H 0.00 0.00 -1.59; Si -0.44 -0.25 -0.03; Ni 1.51 0.87 -0.79"}, "minima_on_its_two_sides_in_rev-vdW-DF2": {"outer": {"is": "shallow", "depth_Å": 1.04, "eV_against_the_top_on_the_structures_mesh": -0.1}, "inner": {"is": "shallow", "depth_Å": 1.49, "eV_against_the_top_on_the_structures_mesh": -0.27}}}, "from the shallow state to the deep state": {"route": "PET-MAD's route has 5 saddles, of which DFT tried the highest 4. DFT tried the tops of 2 routes.", "inward": {"barrier_eV": {"rev-vdW-DF2": 0.68, "RPBE": 0.7, "BEEF-vdW": 0.74, "r²SCAN+rVV10": 0.74, "range": "0.06 eV, 8% of their mean size"}, "rev-vdW-DF2_zero_point_change_to_the_top_eV": -0.12, "rev-vdW-DF2_prefactor_at_300_°C_per_s": "1.4e+13", "log10_rate_constant_per_s": {"rev-vdW-DF2": [7.1, 8.2, 9.0], "RPBE": [6.9, 8.1, 8.9], "BEEF-vdW": [6.5, 7.7, 8.6], "r²SCAN+rVV10": [6.4, 7.7, 8.6], "range": [0.7, 0.5, 0.4]}}, "outward": {"barrier_eV": {"rev-vdW-DF2": 0.27, "RPBE": 0.24, "BEEF-vdW": 0.28, "r²SCAN+rVV10": 0.27, "range": "0.04 eV, 15% of their mean size"}, "rev-vdW-DF2_zero_point_change_to_the_top_eV": -0.08, "rev-vdW-DF2_prefactor_at_300_°C_per_s": "1.3e+13", "log10_rate_constant_per_s": {"rev-vdW-DF2": [11.0, 11.4, 11.7], "RPBE": [11.3, 11.7, 11.9], "BEEF-vdW": [10.9, 11.3, 11.6], "r²SCAN+rVV10": [10.9, 11.4, 11.7], "range": [0.4, 0.4, 0.3]}}, "top_in_rev-vdW-DF2": {"depth_Å": 4.11, "height_over_the_clean_face's_outermost_atoms_Å": -4.73, "nearest_neighbours_Å": {"Si": [1.73, 2.07, 2.09], "Ni": [1.97]}, "bader_charge_e": -0.44, "largest_move_of_a_film_atom_Å": 0.12, "strain_energy_of_the_film_without_its_guests_on_the_structures_mesh_eV": 0.09, "wavenumbers_cm-1": "568 838", "it_and_its_neighbours_Å": "H 0.00 0.00 -4.73; Si -0.46 -0.25 -3.07; Ni 1.52 0.89 -3.83; Si 1.55 -1.38 -4.63; Si -0.43 2.05 -4.63"}, "minima_on_its_two_sides_in_rev-vdW-DF2": {"outer": {"is": "deep", "depth_Å": 4.07, "eV_against_the_top_on_the_structures_mesh": -0.18}, "inner": {"is": "deep", "depth_Å": 4.48, "eV_against_the_top_on_the_structures_mesh": -0.25}}}}, "run_times": ["rev-vdW-DF2 single points on a crystal at several volumes in VASP (3 atoms): 471 s on 16 vCPUs (AMD EPYC).", "RPBE single points on a crystal at several volumes in VASP (3 atoms): 51 s on 16 vCPUs (AMD EPYC).", "BEEF-vdW single points on a crystal at several volumes in VASP (3 atoms): 430 s on 16 vCPUs (AMD EPYC).", "r²SCAN+rVV10 single points on a crystal at several volumes in VASP (3 atoms): 172 s on 16 vCPUs (AMD EPYC).", "a search with the learned potential PET-MAD, 6 runs (48 to 49 atoms): 22 to 1,416 s each on 16 vCPUs (AMD EPYC, Intel Xeon).", "rev-vdW-DF2 relaxation of a slab in VASP, with the learned potential PET-MAD choosing the steps, 15 runs (48 to 49 atoms): 244 to 1,294 s each on 16 vCPUs (AMD EPYC, Intel Xeon).", "rev-vdW-DF2 single point on a slab in VASP, with Bader's charges by critic2, 7 runs (48 to 49 atoms): 291 to 561 s each on 16 vCPUs (AMD EPYC, Intel Xeon).", "RPBE, BEEF-vdW and r²SCAN+rVV10 single points on a slab in VASP, 6 runs (48 to 49 atoms): 1,318 to 4,216 s each on 16 vCPUs (AMD EPYC, Intel Xeon).", "rev-vdW-DF2 test for spin in VASP (48 atoms): 600 s on 16 vCPUs (AMD EPYC).", "rev-vdW-DF2 test for spin, force constants of a guest, and single point without it in VASP, 5 runs (49 atoms): 1,022 to 2,138 s each on 16 vCPUs (AMD EPYC, Intel Xeon).", "rev-vdW-DF2 search for a saddle in VASP, with the learned potential PET-MAD choosing the steps, 6 runs (49 atoms): 504 to 799 s each on 16 vCPUs (AMD EPYC).", "rev-vdW-DF2 relaxations from a saddle's two sides in VASP, with the learned potential PET-MAD choosing the steps, 2 runs (49 atoms): 728 to 797 s each on 16 vCPUs (AMD EPYC).", "rev-vdW-DF2 band between two minima in VASP, with the learned potential PET-MAD choosing the steps, 3 runs (49 atoms): 318 to 2,335 s each on 32 vCPUs (Intel Xeon).", "rev-vdW-DF2 relaxation of a molecule, and its single points in four functionals, in VASP (2 atoms): 132 s on 16 vCPUs (AMD EPYC)."]}